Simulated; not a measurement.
{"formula": "C12H9BrN2O", "space_group": "P-1", "property": "Bader charges", "method": {"name": "r²SCAN+rVV10, with Bader's analysis of the density", "program": "our DFT code", "known_error": "In our tests on over 100 crystals, our DFT code's and VASP's mean charges of an element differed by 0.01 e in the median, and by about 0.3 e at most, in perchlorates, where our DFT code's match a calculation with all the electrons."}, "notes": ["Sites are numbered by element in the order of the structure's list, and are given only where an element's atoms differ by 0.05 e or more.", "A Bader charge is not an oxidation state: in a salt it's usually smaller, and in an alloy it also counts how the atoms share the space.", "Our own script averages the atoms' charges, and gives any maximum of the density on a bond between two like atoms of a non-metal or metalloid to those atoms.", "The remaining notes are on the crystal's structure and ground state.", "In a crystal of molecules, the gap in r²SCAN+rVV10 was typically 35 to 45% narrower than by G₀W₀ in our tests."], "structure": {"cell": {"a": 6.067, "b": 7.968, "c": 10.841, "alpha": 90.87, "beta": 88.45, "gamma": 78.92}, "sites": [["C", "2i", -0.0054, 0.0408, 0.2405], ["C", "2i", 0.0654, 0.9411, 0.3415], ["C", "2i", 0.0892, 0.4491, 0.3034], ["C", "2i", 0.1026, 0.4583, 0.7487], ["C", "2i", 0.1041, 0.6391, 0.0984], ["C", "2i", 0.1102, 0.7435, 0.9851], ["C", "2i", 0.1527, 0.0787, 0.1543], ["C", "2i", 0.2963, 0.4525, 0.247], ["C", "2i", 0.2926, 0.8805, 0.356], ["C", "2i", 0.3055, 0.5514, 0.1436], ["C", "2i", 0.3813, 0.0157, 0.1709], ["C", "2i", 0.4518, 0.9168, 0.2713], ["H", "2i", 0.0574, 0.0878, 0.5916], ["H", "2i", 0.0746, 0.3742, 0.3848], ["H", "2i", 0.1817, 0.9089, 0.7707], ["H", "2i", 0.2247, 0.2071, -0.0019], ["H", "2i", 0.2678, 0.4584, 0.7074], ["H", "2i", 0.3712, 0.1324, 0.7175], ["H", "2i", 0.4493, 0.377, 0.2813], ["H", "2i", 0.4632, 0.5602, 0.0976], ["H", "2i", 0.5048, 0.0492, 0.1064], ["O", "2i", 0.2887, 0.7556, 0.9331], ["N", "2i", 0.0971, 0.3664, 0.85], ["N", "2i", 0.0965, 0.1801, 0.0519], ["Br", "2i", 0.3931, 0.7435, 0.4933]], "relaxed_in": "r²SCAN+rVV10", "starting_structure": "a measured one from the Crystallography Open Database"}, "values": {"mean_charges_e": {"C": 0.24, "H": 0.13, "O": -1.23, "N": -1.32, "Br": -0.12}, "charges_of_unlike_sites_e": {"C1": -0.01, "C2": 0.01, "C3": -0.03, "C4": 0.56, "C5": 0.55, "C6": 1.52, "C7": 0.4, "C8": -0.02, "C9": -0.12, "C10": -0.01, "C11": -0.02, "C12": 0.02, "H1": 0.07, "H2": 0.07, "H3": 0.11, "H4": 0.47, "H5": 0.06, "H6": 0.08, "H7": 0.07, "H8": 0.11, "H9": 0.1}, "mean_basin_volumes_Å3": {"C": 9.9, "H": 5.9, "O": 17.0, "N": 14.0, "Br": 37.5}}, "ground_state": {"method": "r²SCAN+rVV10", "program": "our DFT code", "energy_above_hull_meV_per_atom": 259, "magnetic_order": "none"}, "notes_on_the_results": {"notes": ["The remaining notes are on the crystal's structure and ground state.", "Its volume ends 7% smaller than in the measured structure from which it began. The calculation leaves out thermal and zero-point expansion."]}, "run_times": {"this_property": ["Our DFT code, r²SCAN+rVV10 single point with Bader charges (50 atoms, 72 k-points): 26 s on 16 vCPUs (AMD EPYC)."]}}